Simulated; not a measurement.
{"reaction": "Si(NCO)(OMe)3 → Si(OMe)3 + NCO", "what": "Loss of NCO from (isocyanato)trimethoxysilane as a radical, in the gas", "ligands": {"NCO": "isocyanato", "OMe": "methoxo"}, "about": "Each species is calculated as one uncharged molecule in vacuum, in its lowest form found, whatever its form in a real solid, liquid or vapour. Molecules are chosen to fill series, and some have never been made.", "series": ["Loss of NCO from M(NCO)(OMe)3 as a radical, in the gas", "Loss of X from Si(OMe)3X as a radical, in the gas", "Loss of NCO from Si(NCO)Z3 as a radical, in the gas"], "method": {"program": "The DFT code, in Gaussian basis sets, with all electrons and scalar relativity (X2C).", "structures": "Shapes, conformers and spins were searched with the learned potential OrbMol-v2. The lowest few of each spin were then relaxed in PBE0-D3(BJ), which also gave the harmonic vibrations. That used x2c-TZVPPall on C and H, and the energies' basis on other atoms.", "energies": "Single points on those structures, each with a search for lower electronic states, in x2c-TZVPPall (quadruple zeta from K on) with added diffuse functions, and with no counterpoise correction. Open shells are unrestricted, and so is a singlet where that lowers it. Each species has the spin that is lowest in ωB97M-V, which is the main method. ωB97M(2) is a double hybrid.", "CCSD(T)": "On restricted Hartree–Fock orbitals, in x2c-TZVPPall, plus MP2's change on going to x2c-QZVPPall with added diffuse functions. Hf to Hg instead have cc-pwCVTZ-PP and cc-pwCVQZ-PP, with core potentials. The valence is correlated, with any shells just under it, and the rest is frozen. It isn't extrapolated to a complete basis.", "thermal_terms": "An ideal gas at 1 bar, of rigid rotors with PBE0-D3(BJ)'s unscaled harmonic vibrations. The entropy of modes under about 100 cm⁻¹ is damped by Grimme's formula. Only one conformer counts, so entropies and free energies of floppy molecules are rough. All the methods share these terms, and the spin–orbit shift.", "charges_and_bond_orders": "Intrinsic charges and spin populations come from the DFT code's own form of intrinsic atomic orbitals, and bond orders are Wiberg–Mayer indices in similar orbitals.", "spin_orbit_coupling": "Only degenerate radicals' first-order lowering is counted, from their PBE0 orbitals, or for a free atom from the DFT code's built-in PBE atom."}, "check_against_measurements": "This reaction counts as unchecked, as the check had too few cases like it. On 36 measured main-group bond enthalpies (nearly all to H, halogens or alkyls, and none of them to Ga or In), ωB97M-V is off by a mean of 10 kJ/mol (3.1%), and passes the marks that were set beforehand.", "check_of_the_search": "Of 139 random reactions that were searched again, with 2.5 times the effort and other random starts, 0 of 263 species and 2 of 32 saddles came out over 4 kJ/mol lower. The largest fall in a barrier was 41 kJ/mol (13%). The reaction enthalpies moved by a mean of 0.1 kJ/mol (0.04%). That leaves out 1 whose repeat hadn't ended.", "products_less_reactants": {"enthalpy_at_298_K_kJ_per_mol": {"ωB97M-V": 541.1, "PBE0-D3(BJ)": 523.3, "r²SCAN-D4": 512.2, "ωB97M(2)": 540.4, "CCSD(T)": 536.8}, "agreement": "The 5 values agree on its sign. They span 29 kJ/mol, or 5% of ωB97M-V's.", "its_parts_kJ_per_mol": {"ωB97M-V electronic energy": 553.2, "spin–orbit shift": -0.5, "PBE0-D3(BJ) zero-point energy": -13.9, "heating to 298 K": 2.3}, "PBE0-D3(BJ)_entropy_at_298_K_J_per_mol_K": 161, "ωB97M-V_Gibbs_energy_at_1_bar_kJ_per_mol": {"298 K": 493, "500 K": 459, "700 K": 425}, "D3(BJ)_dispersion's_part_of_PBE0's_value_kJ_per_mol": 10.4}, "the_broken_bond_in_PBE0-D3(BJ)": {"ligand": "NCO", "distances_Å": {"Si–N": 1.714}, "bond_order": 0.71, "relaxed_force_constant_N_per_m": 354, "ligand's_intrinsic_charge_e": -0.48, "ligand's_Bader_charge_e": -0.84, "electronic_energy_to_part_the_unrelaxed_fragments_kJ_per_mol": 541, "their_relaxation_afterwards_kJ_per_mol": {"the rest": -3, "the ligand": -4}}, "ceilings_on_the_rate": {"method": "A rough ceiling, as no path was searched: the equilibrium constant, times the rate at which the two products would rejoin if every collision of hard spheres 5 Å across did so, and at most kT/h. A barrier to rejoining, a change of spin or the need to line up makes the real rate lower, perhaps by powers of ten. It's the forward rate alone, in the high-pressure limit, so a small molecule at a reactor's pressure can be far slower, and a surface far faster. The rates aren't checked against measurements, and an error of 10 kJ/mol changes one 8-fold at 300 °C. The methods share their entropies, whose error can be tenfold too, and isn't in the spread.", "200 °C": {"log10_of_the_rate_per_s": {"ωB97M-V": -41.3, "PBE0-D3(BJ)": -39.4, "r²SCAN-D4": -38.1, "ωB97M(2)": -41.3, "CCSD(T)": -40.9}, "spread_across_methods_in_powers_of_ten": 3.2, "in_ωB97M-V": {"set_by": "the products' parting", "ΔH_kJ_per_mol": 540, "log10_of_the_prefactor_of_exp(−ΔH/RT)_per_s": 18.3}}, "300 °C": {"log10_of_the_rate_per_s": {"ωB97M-V": -30.9, "PBE0-D3(BJ)": -29.3, "r²SCAN-D4": -28.3, "ωB97M(2)": -30.8, "CCSD(T)": -30.5}, "spread_across_methods_in_powers_of_ten": 2.6, "in_ωB97M-V": {"set_by": "the products' parting", "ΔH_kJ_per_mol": 540, "log10_of_the_prefactor_of_exp(−ΔH/RT)_per_s": 18.3}}, "400 °C": {"log10_of_the_rate_per_s": {"ωB97M-V": -23.6, "PBE0-D3(BJ)": -22.2, "r²SCAN-D4": -21.3, "ωB97M(2)": -23.5, "CCSD(T)": -23.3}, "spread_across_methods_in_powers_of_ten": 2.2, "in_ωB97M-V": {"set_by": "the products' parting", "ΔH_kJ_per_mol": 539, "log10_of_the_prefactor_of_exp(−ΔH/RT)_per_s": 18.2}}}, "species": [{"species": "Si(NCO)(OMe)3", "name": "(isocyanato)trimethoxysilane", "formula": "C4H9NO4Si", "spin": "singlet", "starts_relaxed": {"by the learned potential": 32, "by DFT, until clearly higher": 3}, "in_PBE0-D3(BJ)": {"bonds_to_the_centre": [{"ligand": "NCO", "count": 1, "distances_Å": {"Si–N": 1.714}, "bond_order": 0.71, "relaxed_force_constant_N_per_m": 354, "ligand's_intrinsic_charge_e": -0.48}, {"ligand": "OMe", "count": 3, "distances_Å": {"Si–O": 1.615}, "bond_order": 0.79, "relaxed_force_constant_N_per_m": 514, "ligand's_intrinsic_charge_e": -0.44}], "angles_degrees": {"N–Si–O": [108, 109, 110], "O–Si–O": [110]}, "centre's_charge_e": {"intrinsic": 1.8, "Bader": 3.27}, "dipole_moment_D": 0.87, "highest_filled_level_eV": -8.44, "orbital_gap_eV": 8.16, "zero_point_energy_kJ_per_mol": 376.3, "entropy_at_298_K_J_per_mol_K": 498, "strongest_harmonic_infrared_bands_[cm⁻¹,km/mol]": [[757, 279], [874, 197], [1156, 632], [1222, 401], [2415, 1520]], "atoms_Å": "Si 0.000 0.000 0.000; O 0.403 1.740 -3.607; C 0.406 1.280 -2.536; N 0.444 0.825 -1.435; C -0.902 -2.192 -1.258; O -0.069 -1.587 -0.293; H -1.957 -2.024 -1.027; H -0.692 -1.807 -2.260; H -0.705 -3.263 -1.249; C 2.496 0.063 0.978; O 1.113 0.302 1.127; H 3.005 0.465 1.853; H 2.889 0.558 0.085; H 2.701 -1.008 0.910; C -1.747 1.861 0.828; O -1.443 0.521 0.503; H -1.150 2.204 1.676; H -1.569 2.525 -0.023; H -2.802 1.912 1.094"}}, {"species": "Si(OMe)3", "name": "trimethoxosilicon", "formula": "C3H9O3Si", "spin": "doublet", "⟨S²⟩_in_ωB97M-V": 0.751, "starts_relaxed": {"by the learned potential": 32, "by DFT, until clearly higher": 2}, "in_PBE0-D3(BJ)": {"bonds_to_the_centre": [{"ligand": "OMe", "count": 3, "distances_Å": {"Si–O": 1.635}, "bond_order": 0.82, "relaxed_force_constant_N_per_m": 456, "ligand's_intrinsic_charge_e": -0.45}], "angles_degrees": {"O–Si–O": [108]}, "centre's_charge_e": {"intrinsic": 1.34, "Bader": 2.45}, "centre's_intrinsic_spin_population": 0.73, "dipole_moment_D": 0.55, "highest_filled_level_eV": -5.62, "orbital_gap_eV": 3.81, "zero_point_energy_kJ_per_mol": 335.6, "entropy_at_298_K_J_per_mol_K": 427, "strongest_harmonic_infrared_bands_[cm⁻¹,km/mol]": [[823, 181], [1141, 726], [1209, 246], [3029, 204], [3098, 80]], "atoms_Å": "Si 0.000 0.000 0.000; C 1.445 -1.307 1.879; O 1.193 -0.985 0.527; H 1.682 -0.411 2.458; H 2.299 -1.983 1.908; H 0.588 -1.808 2.337; C 0.248 -0.805 -2.572; O 0.193 0.224 -1.608; H 0.373 -0.341 -3.551; H 1.093 -1.473 -2.386; H -0.674 -1.394 -2.581; C -0.594 2.602 0.453; O 0.165 1.447 0.743; H -0.453 2.915 -0.584; H -1.661 2.433 0.629; H -0.255 3.400 1.113"}}, {"species": "NCO", "name": "the neutral radical of the isocyanato ligand", "formula": "CNO", "smiles": "[N]=C=O", "spin": "doublet", "⟨S²⟩_in_ωB97M-V": 0.764}], "run_times": ["search over shapes, conformers and spins, with the learned potential OrbMol-v2, 3 runs (3 to 19 atoms): 10 to 81 s each on 4 vCPUs (AMD EPYC).", "PBE0-D3(BJ) relaxations and vibrations, in the DFT code, 2 runs (16 to 19 atoms): 60 to 272 s each on 8 vCPUs (AMD EPYC).", "single points in four functionals, with PBE0's charges and bond orders, in the DFT code, 2 runs (16 to 19 atoms): 38 to 104 s each on 8 vCPUs (AMD EPYC).", "PBE0-D3(BJ) relaxations and vibrations, in the DFT code (3 atoms): 67 s on 4 vCPUs (Intel Xeon).", "single points in four functionals, with PBE0's charges and bond orders, in the DFT code (3 atoms): 20 s on 4 vCPUs (AMD EPYC).", "CCSD(T) in a triple-zeta basis, and MP2 in a quadruple-zeta one, in the DFT code, 2 runs (16 to 19 atoms): 532 to 753 s each on 16 vCPUs (AMD EPYC).", "CCSD(T) in a triple-zeta basis, and MP2 in a quadruple-zeta one, in the DFT code (3 atoms): 20 s on 4 vCPUs (AMD EPYC).", "PBE0-D3(BJ) single points of the two unrelaxed fragments, in the DFT code (16 atoms): 12 s on 4 vCPUs (AMD EPYC)."]}